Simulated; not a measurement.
{"formula": "SrSiO3", "space_group": "P-1", "property": "point defect", "of": {"defect": "interstitial Sr"}, "method": {"name": "HSE06 supercell at one k-point, with the atoms held where r²SCAN left them after a search in PBEsol, and corrected for its size", "program": "VASP 6.6.1, with our DFT code for the band gap and the permittivities, and pydefect 0.10.1 for the correction", "known_error": "This sort of defect wasn't checked systematically, but donors' levels deeper than 0.1 eV were 0.3 eV from measured ones on average, and anion vacancies' 0.5 eV."}, "notes": ["Charges from +2 to 0 were calculated, in a supercell of 90 atoms whose images lie 11.0 Å apart. There, at one mean-value k-point, away from Γ, VASP relaxed seven defect structures with PBEsol, and then, with r²SCAN, the best at each charge that the defect held. A relaxation stops, often at its first step in the second functional, once it is predicted to gain under 4 meV more in the first or 8 meV in the second, and that gain is counted. One that runs out of steps may have up to 50 meV left. The size correction (after Kumagai and Oba) uses a static permittivity of 7.7 to 8.3 by axis.", "Only its likeliest places were calculated, so a lower one may have been missed. Only the nearest neighbours are listed, so longer bonds may be left out.", "The remaining notes are on the crystal's structure and ground state.", "A real form can lie above another if it is made at high pressure or temperature. DFT can also misrank two forms, as r²SCAN puts rutile above anatase, and hcp Co above bcc.", "The gap in r²SCAN is typically 20 to 30% too narrow, by our tests."], "caution": "Some of these results are doubtful; see the notes after them.", "structure": {"cell": {"a": 6.944, "b": 6.957, "c": 9.705, "alpha": 69.54, "beta": 83.24, "gamma": 75.49}, "sites": [["Sr", "2i", 0.0789, 0.4124, 0.3373], ["Sr", "2i", 0.2402, 0.251, 0.9976], ["Sr", "2i", 0.4127, 0.7704, 0.349], ["Si", "2i", 0.0445, 0.0179, 0.7044], ["Si", "2i", 0.2691, 0.7698, 0.9786], ["Si", "2i", 0.3849, 0.6636, 0.7071], ["O", "2i", 0.0318, 0.7413, 0.3943], ["O", "2i", 0.1335, 0.6034, 0.0554], ["O", "2i", 0.1363, 0.1009, 0.2611], ["O", "2i", 0.1373, 0.9937, 0.862], ["O", "2i", 0.2342, 0.8939, 0.622], ["O", "2i", 0.2731, 0.4756, 0.7377], ["O", "2i", 0.3822, 0.8371, 0.0824], ["O", "2i", 0.4254, 0.3718, 0.4004], ["O", "2i", 0.4403, 0.6866, 0.8612]], "relaxed_in": "r²SCAN", "starting_structure": "a calculated one from the Materials Project"}, "values": {"host_band_gap_eV": 6.19, "stable_charges": [2, 1, 0], "further_charges_may_be_stable": true, "transition_levels": [{"charges": "+2/+1", "above_valence_band_eV": 4.82, "below_conduction_band_eV": 1.37}, {"charges": "+1/0", "above_valence_band_eV": 5.72, "below_conduction_band_eV": 0.47}]}, "ground_state": {"method": "r²SCAN", "program": "our DFT code", "energy_above_hull_meV_per_atom": 16, "magnetic_order": "none"}, "notes_on_the_results": {"notes": ["VASP then ran HSE06 on three of the defect's structures and on the perfect cell, with the atoms held. Those are the states that were stable in r²SCAN or might become so, and the hybrid hasn't tested any other charge. The valence-band top is the perfect cell's highest level, moved by r²SCAN's step from its k-point to the true top, and the gap of 6.2 eV is HSE06's by our DFT code.", "As the Fermi level rises through the gap, the defect's charge goes from +2 to +1, then 0. (+2/+1) lies 4.82 eV above the valence-band top and 1.37 eV below the conduction-band bottom. (+1/0) lies 5.72 eV above the valence-band top and 0.47 eV below the conduction-band bottom. No negative state was found to be stable in the gap.", "Counting from the valence-band top, the study from r²SCAN's energies, in the same gap, has (+2/+1) at 4.73 eV; (+1/0) at 5.71 eV.", "At a charge of +2, it has 6 O at 2.35 to 2.71 Å. At a charge of +1, with one unpaired electron and 50% of the atoms' spin on one Sr, it has 5 O at 2.43 to 2.71 Å. At a charge of 0, it has 5 O at 2.47 to 2.96 Å and 1 Si at 3.00 Å.", "No run was made at a negative charge, since the search stops where PBEsol shows no level of the defect's own for more electrons, so such a state isn't ruled out.", "HSE06 often makes so wide a gap too narrow, by a few tenths of an eV or, in the widest, by over 2 eV, so levels may lie further from one edge or both than is given, and one just inside the true gap may be missed.", "The remaining notes are on the crystal's structure and ground state.", "The crystal lies 16 meV per atom above another structure of this formula, a measured one (COD 2006166) in space group C2/c."]}, "run_times": {"this_property": ["Our DFT code, r²SCAN single point (30 atoms, 24 k-points): 8 s on 16 vCPUs (AMD EPYC).", "Our DFT code, HSE06 single point with band energies (30 atoms, 18 k-points, bands at 3 k-points): 2.3 min on 16 vCPUs (AMD EPYC).", "Our DFT code, r²SCAN single point with band energies (30 atoms, 60 k-points, bands at 4 k-points): 12 s on 16 vCPUs (AMD EPYC).", "Our DFT code, r²SCAN DFPT Γ-point phonons, permittivity and Born charges with their ground state (30 atoms, 24 k-points, further k-points of its own for the field's response): 94 s on 16 vCPUs (AMD EPYC).", "pydefect, finite-size charge corrections, 9 runs: 2 to 4 s each on 4 vCPUs (AMD EPYC), summing to 22 s.", "Its runs, timed or not, include those on the perfect crystal, and the semilocal search for the defect's structures."]}}